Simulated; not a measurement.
{"formula": "Sr2NiRh4Sn3", "space_group": "P-4m2", "property": "plasma frequency and Fermi velocity", "method": {"name": "r²SCAN", "program": "The DFT code and BoltzTraP2 26.3.1", "known_error": "In our tests on 28 metals, its plasma frequencies missed the measured ones by 13% in the median and were mostly too high, most of all in the magnets Fe and FeSn, at 1.7 and 2.6 times the measured."}, "notes": ["BoltzTraP2 interpolated the bands from 840 irreducible k-points. The sums over the Fermi surface are at 300 K, without spin–orbit coupling. The plasma frequency is Drude's, unscreened. All electrons are taken to have one mean free path λ, which isn't calculated. Correlations that make electrons heavier are left out.", "These are the figures of the magnetic order that is given, and can change much with that order.", "The remaining notes are on the crystal's structure and ground state.", "A non-collinear magnetic order, of which none was calculated, may be lower.", "r²SCAN can give a metal moments that are too large, or that the real one lacks, and can choose the wrong order."], "structure": {"cell": {"a": 4.416, "c": 10.767}, "sites": [["Sr", "2g", 0, 0.5, 0.2441], ["Ni", "1a", 0, 0, 0], ["Rh", "1c", 0.5, 0.5, 0.5], ["Rh", "1d", 0, 0, 0.5], ["Rh", "2g", 0, 0.5, 0.876], ["Sn", "1b", 0.5, 0.5, 0], ["Sn", "2g", 0, 0.5, 0.6301]], "relaxed_in": "r²SCAN", "starting_structure": "a calculated one from the Alexandria database"}, "values": {"plasma_frequency_eV": 2.41, "rms_fermi_velocity_1e5_m_per_s": 2.94, "resistivity_times_mean_free_path_1e-16_ohm_m2": 27.1, "lowest_plasma_frequency_eV": 1.84, "highest_plasma_frequency_eV": 2.66, "resistivity_times_mean_free_path_along_best_axis_1e-16_ohm_m2": 23.9, "resistivity_times_mean_free_path_along_worst_axis_1e-16_ohm_m2": 36.9}, "ground_state": {"method": "r²SCAN", "program": "dft", "energy_above_hull_meV_per_atom": 58, "magnetic_order": "antiferromagnetic"}, "notes_on_the_results": {"notes": ["The plasma frequency is 2.66 eV in the ab plane and 1.84 along c, with a root mean square of 2.41. On their own k-mesh, these sums have 0.54 states per eV and atom at the Fermi level.", "The resistivity times λ is 23.9 × 10⁻¹⁶ Ω m² in the ab plane and 36.9 along c, with a harmonic mean of 27.1."]}, "run_times": {"this_property": ["r²SCAN single point with band energies, 12 runs (20 atoms, 256 k-points, spin-polarised): from 70 s (bands at 40 k-points) to 5.9 min (bands at 320 k-points) on 16 vCPUs (AMD EPYC), summing to 43 min.", "BoltzTraP2, band interpolation and Boltzmann transport, 5 runs (20 atoms, 36 bands): from 4 s (40 irreducible k-points) to 13 s (840 irreducible k-points) on 4 vCPUs (Intel Xeon), summing to 37 s.", "Together these used 11 vCPU-hours."]}}